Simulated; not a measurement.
{"formula": "RuP4", "space_group": "P2_1/c", "property": "lattice thermal conductivity", "of": {"temperature_K": 300}, "method": {"name": "the phonons' Boltzmann equation with three-phonon, four-phonon and isotope scattering, and wave-like tunnelling between branches, on forces from r²SCAN", "program": "The DFT code, phono3py 4.13 and FourPhonon 1.3, with our own scripts for the force constants", "known_error": "In our test of r²SCAN near 300 K on 44 crystals that are bonded in three dimensions, it lay typically 13% above single crystals' measured values and 50% above polycrystals', and one in ten was off by a factor of 2."}, "notes": ["The conductivity is a mean over directions, for the perfect lattice as it is at 0 K, whether or not that survives to this temperature.", "The force constants were fitted to the forces in 142 randomly displaced supercells, with Born charges found by perturbation theory with r²SCAN.", "The strongest bonds set the cubic forces' share, which says little of a loosely held atom.", "The carriers' medians are weighted by the heat that each mode carries, and that of the free path needn't be the product of the other two. These medians follow whichever modes still carry the heat, so more scattering can raise them.", "Branches are counted from the lowest at each wavevector.", "The phonons' mesh has 847 wavevectors, and a listed mode's share of the heat is that of all its equivalent wavevectors together. The modes nearest Γ also stand for the longer waves that the mesh misses, so their shares, and those of the lowest frequencies, depend on the mesh.", "Tunnelling between branches is in the conductivity, and is left out of the shares of the heat and of the medians.", "The grains' walls are taken to scatter every phonon. The values by axis within one grain have the bulk crystal's tunnelling.", "An element's sites are numbered in the order in which the structure lists them.", "Wavevectors q are in the reciprocal axes of the conventional cell."], "caution": "The crystal's structure or ground state is in some doubt; see the notes after the results.", "structure": {"cell": {"a": 4.703, "b": 4.691, "c": 7.122, "beta": 99.49}, "sites": [["Ru", "2a", 0, 0, 0], ["P", "4e", 0.2151, 0.1911, 0.7485], ["P", "4e", 0.3797, 0.6493, 0.0888]], "relaxed_in": "r²SCAN", "starting_structure": "a calculated one from the Materials Project"}, "values": {"conductivity_W_per_m_K": 21, "conductivity_by_axis_W_per_m_K": {"a": 21, "b": 19, "c": 24}, "principal_conductivities_W_per_m_K": [19, 20, 24], "isotopically_pure_conductivity_W_per_m_K": 22, "conductivity_in_100_nm_grains_W_per_m_K": 11, "conductivity_by_axis_within_one_100_nm_grain_W_per_m_K": {"a": 11, "b": 11, "c": 12}, "frequency_below_which_heat_is_carried_in_100_nm_grains_cm-1": {"50%": 129, "90%": 252}, "percent_of_heat_by_the_lowest_three_branches_in_100_nm_grains": 67, "lattice_thermal_diffusivity_mm2_per_s": 9.8, "isochoric_heat_capacity_MJ_per_m3_K": 2.16, "heat_carriers": {"median_free_path_nm": 86, "median_speed_km_per_s": 4.2, "median_lifetime_ps": 18, "percent_of_heat_capacity_that_carries_half_the_heat": 1.4}, "frequency_below_which_heat_is_carried_cm-1": {"50%": 100, "90%": 210}, "percent_of_heat_by_frequency_cm-1": {"0 to 50": 18, "50 to 100": 32, "100 to 150": 27, "150 to 200": 12, "200 to 250": 6, "250 to 300": 4, "over 300": 2}, "percent_of_heat_by_branch": {"1": 33, "2": 25, "3": 22, "4": 3, "5": 4, "6": 2, "7 to 30": 11}, "modes_that_carry_the_most_heat": [{"branch": 1, "at": "q = (1/11, 1/11, 0)", "equivalent_wavevectors": 4, "frequency_cm-1": 37, "speed_km_per_s": 4.1, "lifetime_ps": 170, "percent_of_heat": 2.7}, {"branch": 3, "at": "q = (0, 0, 1/7)", "equivalent_wavevectors": 2, "frequency_cm-1": 53, "speed_km_per_s": 7.7, "lifetime_ps": 72, "percent_of_heat": 2.5}, {"branch": 1, "at": "q = (1/11, 0, 0)", "equivalent_wavevectors": 2, "frequency_cm-1": 33, "speed_km_per_s": 5.5, "lifetime_ps": 150, "percent_of_heat": 2.4}, {"branch": 2, "at": "q = (1/11, 1/11, 0)", "equivalent_wavevectors": 4, "frequency_cm-1": 46, "speed_km_per_s": 5.4, "lifetime_ps": 54, "percent_of_heat": 1.5}, {"branch": 1, "at": "q = (0, 0, 1/7)", "equivalent_wavevectors": 2, "frequency_cm-1": 35, "speed_km_per_s": 5.3, "lifetime_ps": 82, "percent_of_heat": 1.3}, {"branch": 3, "at": "q = (0, 1/11, 1/7)", "equivalent_wavevectors": 4, "frequency_cm-1": 75, "speed_km_per_s": 7.6, "lifetime_ps": 24, "percent_of_heat": 1.3}, {"branch": 1, "at": "q = (1/11, 1/11, −1/7)", "equivalent_wavevectors": 4, "frequency_cm-1": 50, "speed_km_per_s": 4.7, "lifetime_ps": 64, "percent_of_heat": 1.3}, {"branch": 3, "at": "q = (1/11, 0, −1/7)", "equivalent_wavevectors": 2, "frequency_cm-1": 72, "speed_km_per_s": 8.0, "lifetime_ps": 38, "percent_of_heat": 1.3}], "heat_capacity_weighted_anharmonic_linewidth_percent_of_frequency": 0.45, "cubic_forces_at_classical_thermal_displacements_percent_of_harmonic": 12, "four_phonon_percent_of_heat_carrying_phonons_scattering": 4, "tunnelling_percent_of_conductivity": 1}, "ground_state": {"method": "r²SCAN", "program": "dft", "energy_above_hull_meV_per_atom": 17, "magnetic_order": "none"}, "notes_on_the_results": {"notes": ["The direction of the lowest principal value lies along b.", "The conductivity would be 4% higher without four-phonon scattering, and 1% lower in the relaxation-time approximation.", "Our own correction for the longest sound waves, which phono3py's mesh samples poorly, gives 11% of the conductivity.", "By the fitted force constants, the lowest optical mode at Γ is 167 cm⁻¹, with 62% of its kinetic energy on Ru and 38% on P (38% on P2); and the lowest mode of the waves that double the cell, at q = (0, 0, 1/2), is 105 cm⁻¹, with 56% of its kinetic energy on P (32% on P1 and 24% on P2) and 44% on Ru.", "A separate calculation of its harmonic spectrum, by frozen waves, found no imaginary mode at its own wavevectors.", "The remaining notes are on the crystal's structure and ground state.", "The crystal lies 17 meV per atom above another structure of this formula, a measured one (COD 1534314) in space group P-1.", "At its size, the gap in r²SCAN is typically 20 to 40% too narrow, by our tests, and can be under half the real one."]}, "run_times": {"this_property": ["Drawing of randomly displaced supercells: 2 s on 4 vCPUs (AMD EPYC).", "r²SCAN single point, 98 runs: from 8 s (50 atoms, 2×2×2 k-mesh) to 23 s (50 atoms, 3×3×3 k-mesh) on 16 vCPUs, summing to 17 min.", "r²SCAN single point, 48 runs: from 11 s (30 atoms, 12 k-points) to 24 s (30 atoms, 16 k-points) on 4 vCPUs (AMD EPYC), summing to 14 min.", "r²SCAN DFPT permittivity and Born charges with their ground state (10 atoms, 160 k-points, further k-points of its own for the field's response): 29 s on 16 vCPUs (AMD EPYC).", "phono3py and FourPhonon, phonon Boltzmann transport with three-phonon scattering and randomly sampled four-phonon processes, after a fit of force constants to given forces (10 atoms, 847 three-phonon q-points): 8.7 min on 16 vCPUs (AMD EPYC).", "Together these used 8.0 vCPU-hours."]}}